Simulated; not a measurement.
{"material": "amorphous In₂O₃", "defect": "Mg in place of In", "method": "These results are calculated by density functional theory, in the hybrid HSE06 unless a key names another functional. The film is modelled by 6 periodic cells, with no surface, which were chosen from 8 for a low energy and a wide gap. First the learned potential PET-MAD-S 1.6 quenched them from the melt at about 60 K/ps, with springs to keep hot anions from pairing. r²SCAN then aged each by keeping whichever of over 100 local disturbances lowered it, and r²SCAN+rVV10 relaxed it to zero stress. Plain r²SCAN then relaxed its atoms once more. Each site is a random In atom of a cell. The film only relaxes about the defect, and isn't melted or annealed with it, so an impurity that was there during growth may be bonded otherwise. Our plane-wave PAW DFT code relaxed each charge at fixed volume and spin, first in r²SCAN (500 eV) from distorted starts and from the neighbouring charges' structures, and then in HSE06 (450 eV) from the best of those, at the k-point (¼, ¼, ¼), with Γ too for the band edges. Spin–orbit coupling and zero-point motion are left out. Charged cells have Kumagai and Oba's correction, and vertical levels that of Gake et al., both in our own code, with the film's dielectric constants from perturbation theory in r²SCAN, at Γ in one to three of its cells.", "known_error": "In our tests, mostly on vacancies, H and main-group guests in oxides and nitrides, a site's thermodynamic level in HSE06 moved by 0.05 eV in VASP at the same structures (root mean square), by 0.2 in a cell four times as large, and by 0.2 with 60% more starts, which moved a mean of six sites by 0.1. Most hardly moved, and a few by 1 eV or more. Those starts moved HSE06's vertical levels by 0.4 eV, and formation energies in both HSE06 and r²SCAN by 0.2, apart from two sites in Si₃N₄. Where we compared them, HSE06's gaps of such cells lay from about 1.5 eV under measured ones (SiO₂ and AlN) to about 1 over (Nb₂O₅), so whether a level near an edge is in a real film's gap isn't settled.", "check_against_measurements": "In HSE06, eleven vertical levels in amorphous oxides were 0.9 eV from measured absorption, photoemission and detrapping energies (root mean square), which misses our bar of 0.6, though an absorption also has the attraction that these leave out. The error in a change was 1.2 eV, against 2.1 for predicting none. HSE06's thermodynamic levels in two silicate glasses failed against redox potentials in melts: under 80% of pairs were in order, and changes were worse than predicting none. A melt compensates each charge and these cells don't, and the errors follow the defect's charge, by about 1 eV for each unit.", "definitions": "A level is the Fermi level at which two relaxed charges are equal in energy, whatever barrier lies between them. A vertical level keeps the atoms of its first charge, and has no attraction between electron and hole. Each method's edges are its own highest filled and lowest empty levels of the same cell with nothing added. They can be tail states, and they and the film's own traps can lie on the miscoordinated atoms that a fast quench leaves. U is the level at which a charge gains an electron less that at which it loses one. It is given only at sites where every carrier is on or beside the defect, and the spin on the Mg changes in both steps with no bond between anions made or broken, so its mean needn't be the difference of the mean levels. A carrier counts as spread if under about half of it lies in a sphere of 15 atoms' volume. So small a cell can't hold a shallow, hydrogen-like state. A state with no unpaired electron is spin-restricted. Each method has its own state of each charge, which is the lowest that it found, except that one with a spread carrier has to be 0.7 eV lower to count, and one with a carrier trapped elsewhere 0.5 eV. Charges that weren't tried can be lower, as the film itself can trap further carriers. A bond is any contact within 0.45 Å of the covalent radii's sum that no third atom bridges at over 80°. Formation energies have the Fermi level at the method's own valence edge, and exchange atoms with hcp Mg and tetragonal In. They leave out what the glass itself gained, where undoing the defect shows a gain. If the Mg held all the change, its formal valence would be the charge plus 3. An atom's spin or share is that in its Voronoi cell.", "charges_tried": ["0", "−1"], "site": "3 of 6", "place_angstrom": [5.17, 8.95, 5.55], "bonds_of_the_In_that_was_there_in_r2scan": "O at 2.12, O at 2.12, O at 2.17, O at 2.18, O at 2.19, O at 2.25 Å", "the_host_cells_atoms_by_number_of_bonds_in_r2scan": {"In": {"5": 12, "6": 27, "7": 3}, "O": {"3": 9, "4": 54}}, "structure_before_relaxing_made_from_the_r2scan_host": {"lattice_angstrom": [[11.157, -0.24, 0.018], [-0.244, 11.034, -0.193], [0.017, -0.194, 11.084]], "positions_angstrom": {"In1": [0.47, 8.95, 3.51], "In2": [3.55, 8.64, 10.26], "In3": [1.09, 5.48, 7.4], "In4": [9.21, 4.5, 9.95], "In5": [7.95, 6.46, 6.85], "In6": [1.01, 10.67, 9.83], "In7": [0.74, 6.39, 1.38], "In8": [0.86, 4.03, 4.41], "In9": [8.56, 1.21, 9.35], "In10": [11.67, 1.39, 7.48], "In11": [6.11, 6.5, 10.21], "In12": [6.25, 3.25, 8.93], "In13": [3.61, 3.58, 2.26], "In14": [5.99, 6.28, 3.59], "In15": [4.14, 3.35, 5.49], "In16": [9.55, 10.64, 0.84], "In17": [5.46, 0.88, 3.47], "In18": [9.49, 3.65, 6.98], "In19": [9.84, 6.18, 4.03], "In20": [6.58, 3.97, 1.04], "In21": [2.51, 0.36, 5.22], "In22": [7.52, 0.49, 6.23], "In23": [6.46, 9.7, 0.56], "In24": [8.75, 7.3, 1.02], "In25": [7.95, 8.87, 3.91], "In26": [1.12, 2.9, 10.88], "In27": [4.37, 0.89, 0.36], "In28": [7.74, 9.24, 8.67], "In29": [1.61, 0.7, 2.09], "In30": [5.0, 0.0, 8.32], "In31": [10.63, 7.41, 9.22], "In32": [3.22, 5.49, 10.63], "In33": [4.6, 6.03, 7.37], "In34": [2.7, 6.57, 4.72], "In35": [7.37, 3.56, 4.64], "In36": [2.17, 9.01, 7.15], "In37": [3.51, 8.71, 2.14], "In38": [9.76, 3.06, 2.04], "In39": [10.11, 0.87, 4.12], "In40": [3.2, 2.87, 8.47], "In41": [10.21, 9.56, 6.38], "O42": [4.48, 7.74, 3.77], "O43": [10.48, 7.41, 2.28], "O44": [2.34, 7.29, 11.41], "O45": [11.59, 2.15, 3.17], "O46": [0.45, 10.48, 7.79], "O47": [2.77, 2.06, 6.6], "O48": [2.87, 4.49, 3.97], "O49": [7.67, 5.64, 0.16], "O50": [9.03, -0.25, 7.83], "O51": [0.63, 6.06, 5.23], "O52": [3.76, 10.48, 6.22], "O53": [8.0, 10.67, 10.46], "O54": [8.98, 1.17, 2.35], "O55": [1.64, 1.67, 9.26], "O56": [5.71, 4.85, 5.12], "O57": [0.26, 1.12, 0.41], "O58": [8.79, 10.46, 4.99], "O59": [6.82, 1.4, 8.03], "O60": [1.27, 7.44, 8.21], "O61": [9.19, 7.98, 7.71], "O62": [7.86, 4.43, 8.14], "O63": [9.8, 8.12, 4.79], "O64": [3.57, 1.82, 3.9], "O65": [5.04, 8.04, 0.63], "O66": [2.92, 9.96, 8.8], "O67": [5.2, 10.19, 10.09], "O68": [8.83, 2.22, 5.49], "O69": [5.4, 2.26, 1.7], "O70": [1.91, 7.46, 2.98], "O71": [3.68, 7.68, 6.34], "O72": [5.12, 5.07, 2.12], "O73": [2.73, 2.16, 1.0], "O74": [2.94, 5.16, 6.44], "O75": [2.05, 4.72, 1.01], "O76": [7.92, 3.87, 2.69], "O77": [4.59, 1.72, 9.54], "O78": [6.85, 7.59, 5.31], "O79": [4.83, 3.87, 7.57], "O80": [2.47, 10.46, 0.33], "O81": [7.9, 6.83, 2.96], "O82": [4.1, 6.83, 9.28], "O83": [-0.35, 10.62, 2.59], "O84": [10.3, 5.34, 8.24], "O85": [6.23, 9.78, 7.26], "O86": [6.24, 10.34, 4.36], "O87": [10.07, 2.36, 8.57], "O88": [10.81, 4.73, 2.88], "O89": [7.68, 2.82, 10.48], "O90": [2.0, 4.4, 9.26], "O91": [10.4, 3.61, 0.18], "O92": [8.73, 5.08, 5.48], "O93": [10.6, 9.11, 10.46], "O94": [0.36, 3.59, 6.43], "O95": [6.38, 6.82, 8.09], "O96": [7.57, 8.02, 10.38], "O97": [6.04, 2.02, 5.14], "O98": [8.12, 9.28, 1.8], "O99": [5.14, -0.52, 1.96], "O100": [1.11, 9.32, 5.44], "O101": [5.18, 4.52, 10.42], "O102": [0.42, 0.77, 5.58], "O103": [10.32, 6.18, 10.9], "O104": [2.32, 10.29, 3.16], "Mg105": [5.17, 8.95, 5.55]}}, "gap_in_hse06_ev": 2.2, "gap_in_r2scan_ev": 1.2, "levels": [{"charges": "0/−1", "above_valence_edge_in_hse06_ev": 1.22, "below_conduction_edge_in_hse06_ev": 0.98, "above_valence_edge_in_r2scan_ev": 0.57, "notes_on_hse06": ["Here the spin changes on the atoms beside the Mg, and hardly on the Mg itself."]}], "vertical_levels": [{"from_charge": "0", "to_charge": "−1", "above_valence_edge_in_hse06_ev": 3.02, "below_conduction_edge_in_hse06_ev": -0.82, "notes_on_hse06": ["Here it lies within the conduction band."]}], "gained_by_the_glass_itself_in_hse06_ev": 0.13, "gained_by_the_glass_itself_in_r2scan_ev": 0.05, "states_in_hse06": [{"charge": "0", "unpaired_electrons": 1, "carriers": "on or beside the defect", "lowest_of_the_charges_tried_at_fermi_levels": "below 1.22 eV", "formation_energy_in_r2scan_ev": -0.64, "bonds_of_the_added_Mg": "O at 2.02, O at 2.03, O at 2.04, O at 2.08, O at 2.10, O at 2.32 Å", "atoms_with_most_spin": [{"atom": "O78", "spin": 0.76, "from_the_added_atom_angstrom": 2.0, "bonds": "Mg at 2.02, In at 2.19, In at 2.24 Å"}, {"atom": "O42", "spin": 0.2, "from_the_added_atom_angstrom": 2.3, "bonds": "In at 2.09, In at 2.10, In at 2.30, Mg at 2.32 Å"}], "other_minima": [{"uncorrected_energy_over_this_in_hse06_ev": 0.39, "unpaired_electrons": 1, "carriers": "some trapped elsewhere in the film"}], "unpaired_electrons_tried_in_either_method": [1], "starts": {"HSE06": 3, "r²SCAN": 12}, "largest_force_ev_per_angstrom": 0.014, "relaxed_positions_of_atoms_that_moved_over_0.15_angstrom": {"In1": [0.61, 9.06, 3.47], "In5": [8.44, 6.26, 7.17], "In9": [8.49, 1.05, 9.33], "In15": [4.22, 3.52, 5.49], "In17": [5.6, 0.99, 3.47], "In18": [9.52, 3.43, 7.02], "In19": [9.84, 6.2, 4.21], "In21": [2.69, 0.66, 5.16], "In24": [8.67, 7.28, 1.15], "In25": [7.75, 8.82, 3.99], "In28": [7.52, 9.02, 8.64], "In31": [10.93, 7.42, 9.55], "In33": [4.68, 6.25, 7.27], "In36": [2.05, 9.08, 7.05], "In37": [3.65, 8.93, 2.31], "In41": [10.03, 9.26, 6.57], "O43": [10.43, 7.45, 2.57], "O44": [1.9, 7.21, 10.98], "O47": [2.89, 2.24, 6.55], "O50": [8.84, -0.48, 7.79], "O52": [3.58, 10.52, 6.23], "O58": [8.94, 10.24, 4.94], "O61": [9.3, 7.92, 8.21], "O62": [7.94, 4.31, 8.21], "O63": [9.0, 7.61, 5.53], "O64": [3.7, 1.98, 3.85], "O65": [4.77, 8.1, 0.72], "O68": [8.86, 2.02, 5.5], "O70": [2.01, 7.57, 2.86], "O71": [3.6, 7.81, 6.3], "O78": [6.32, 7.67, 5.17], "O79": [4.89, 4.02, 7.59], "O85": [6.03, 9.66, 7.3], "O87": [10.07, 2.09, 8.52], "O92": [8.82, 4.86, 5.56], "O93": [10.75, 9.16, 10.64], "O95": [6.59, 6.8, 8.02], "O96": [7.36, 7.98, 10.49], "O100": [0.65, 8.92, 5.49], "O102": [0.64, 0.79, 5.49], "O103": [10.23, 6.2, 11.08], "Mg105": [5.0, 9.12, 5.63]}}, {"charge": "−1", "unpaired_electrons": 0, "lowest_of_the_charges_tried_at_fermi_levels": "above 1.22 eV", "formation_energy_in_r2scan_ev": -0.07, "correction_included_in_hse06_ev": 0.24, "bonds_of_the_added_Mg": "O at 2.03, O at 2.04, O at 2.10, O at 2.10, O at 2.18, O at 2.26 Å", "unpaired_electrons_tried_in_either_method": [0], "starts": {"HSE06": 1, "r²SCAN": 8}, "largest_force_ev_per_angstrom": 0.013, "relaxed_positions_of_atoms_that_moved_over_0.15_angstrom": {"In1": [0.58, 9.03, 3.44], "In5": [7.99, 6.72, 6.59], "In11": [6.16, 6.36, 10.08], "In21": [2.65, 0.57, 5.19], "In25": [7.79, 8.85, 3.97], "In37": [3.62, 8.9, 2.29], "In41": [10.12, 9.4, 6.46], "O43": [10.45, 7.44, 2.45], "O44": [2.02, 7.17, 11.03], "O61": [9.18, 7.96, 7.93], "O62": [7.94, 4.23, 8.29], "O63": [9.3, 7.81, 5.22], "O64": [3.69, 1.94, 3.9], "O65": [4.82, 8.1, 0.72], "O70": [1.97, 7.55, 2.83], "O78": [6.59, 7.62, 5.28], "O84": [10.39, 5.26, 8.36], "O85": [6.12, 9.63, 7.32], "O87": [10.09, 2.21, 8.5], "O95": [6.5, 6.62, 8.0], "O96": [7.41, 7.98, 10.44], "O100": [0.79, 9.03, 5.45], "O102": [0.58, 0.8, 5.49], "O103": [10.23, 6.21, 11.02]}}]}